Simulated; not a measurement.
{"formula": "BaAu3Al2", "space_group": "Cmcm", "property": "electric field gradients and quadrupole couplings", "method": {"name": "r²SCAN", "program": "dft", "known_error": "These runs use's own PAW data, which differ from the ground state's."}, "notes": ["The gradients are for atoms at rest. Vzz is the tensor's principal value of largest size. A coupling is the size of eQVzz/h, for the isotope's tabulated quadrupole moment Q (Stone, IAEA, INDC(NDS)-0833, 2021). A site's number counts its element's sites in the structure's order.", "Spin–orbit coupling is left out, which can move the gradients at and beside Au. In our tests it moved some heavy elements' by next to nothing, and Bi's in Bi₂Se₃ by over half."], "caution": "Some of these results are doubtful; see the notes after them.", "structure": {"cell": {"a": 11.115, "b": 8.397, "c": 5.591}, "sites": [["Ba", "4c", 0, 0.1689, 0.25], ["Au", "4c", 0, 0.5759, 0.25], ["Au", "8g", 0.197, 0.7907, 0.25], ["Al", "8e", 0.3054, 0, 0]], "relaxed_in": "r²SCAN", "starting_structure": "a calculated one from the Alexandria database"}, "values": {"sites": {"Ba": {"Vzz_1e21_V_per_m2": -6.47, "asymmetry": 0.53, "isotope": "137Ba", "quadrupole_coupling_size_MHz": 36.9, "highest_NQR_line_MHz": 19.3}, "Au1": {"Vzz_1e21_V_per_m2": -18.8, "asymmetry": 0.49, "Vzz_axis": "along a", "isotope": "197Au", "quadrupole_coupling_size_MHz": 249, "highest_NQR_line_MHz": 129}, "Au2": {"Vzz_1e21_V_per_m2": 26.2, "asymmetry": 0.95, "Vzz_axis": "at 86° to its shortest bond (to Al)", "isotope": "197Au", "quadrupole_coupling_size_MHz": 347, "highest_NQR_line_MHz": 198}, "Al": {"Vzz_1e21_V_per_m2": 0.99, "asymmetry": 0.68, "isotope": "27Al", "quadrupole_coupling_size_MHz": 3.49, "highest_NQR_line_MHz": 0.974}}}, "ground_state": {"method": "r²SCAN", "program": "dft", "energy_above_hull_meV_per_atom": 0, "magnetic_order": "none"}, "notes_on_the_results": {"notes": ["By Löwdin's projections in the DFT code, Au1's d orbitals hold 9.62 electrons, and dxy + dx²−y² − (dxz + dyz)/2 − dz² is +0.08, with z along the axis of Vzz; Au2's d orbitals hold 9.63 electrons, and dxy + dx²−y² − (dxz + dyz)/2 − dz² is −0.08, with z along the axis of Vzz. These counts move charge from anions to cations, so they compare only between sites with like neighbours, and to about 0.03 electron. A positive imbalance makes Vzz more positive, but uneven p orbitals, which aren't counted, often outweigh it.", "The gradient at Au1 and Au2 is less sure than the known error says. Those of linear gold(I) were 11 to 38% too small, and those of square-planar gold(III) up to 1.9 mm/s off, most of all where the measured one is near zero.", "At Ba and Al, a coarser mesh of k-points may change the gradient by up to a quarter, or by 0.04 × 10²¹ V/m² where it is small.", "Where the asymmetry is near 1, Vzz's sign and axis say little."]}, "run_times": {"this_property": ["r²SCAN single point with electric field gradients (12 atoms, 720 k-points): 94 s on 4 vCPUs (Intel Xeon).", "r²SCAN single point with electric field gradients on a coarser k-mesh as a check (12 atoms, 360 k-points): 61 s on 4 vCPUs (Intel Xeon).", "r²SCAN single point (12 atoms, 360 k-points): 14 s on 16 vCPUs (AMD EPYC).", "Together these used 14 vCPU-minutes."]}}